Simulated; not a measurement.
{"formula": "BaSr2CaS4", "space_group": "P2/m", "property": "electric field gradients and quadrupole couplings", "method": {"name": "r²SCAN+rVV10", "program": "dft", "known_error": "In our tests on 74 crystals, 83 quadrupole couplings of various elements lay typically 10% from the measured ones, and within 25% four times in five, though small ones can be far off."}, "notes": ["The gradients are for atoms at rest. Vzz is the tensor's principal value of largest size. A coupling is the size of eQVzz/h, for the isotope's tabulated quadrupole moment Q (Stone, IAEA, INDC(NDS)-0833, 2021). A site's number counts its element's sites in the structure's order.", "The remaining notes are on the crystal's structure and ground state.", "The gap in r²SCAN+rVV10 is typically 20 to 30% too narrow, by our tests."], "structure": {"cell": {"a": 7.394, "b": 4.269, "c": 7.409, "beta": 109.41}, "sites": [["Ba", "1a", 0, 0, 0], ["Sr", "1e", 0.5, 0.5, 0], ["Sr", "1g", 0.5, 0, 0.5], ["Ca", "1f", 0, 0.5, 0.5], ["S", "2m", 0.2464, 0, 0.737], ["S", "2n", 0.2554, 0.5, 0.2647]], "relaxed_in": "r²SCAN+rVV10", "starting_structure": "a calculated one from the Alexandria database"}, "values": {"sites": {"Ba": {"Vzz_1e21_V_per_m2": -2.73, "asymmetry": 0.22, "isotope": "137Ba", "quadrupole_coupling_size_MHz": 15.6, "highest_NQR_line_MHz": 7.87}, "Sr1": {"Vzz_1e21_V_per_m2": -1.07, "asymmetry": 0.21, "isotope": "87Sr", "quadrupole_coupling_size_MHz": 7.9, "highest_NQR_line_MHz": 1.31}, "Sr2": {"Vzz_1e21_V_per_m2": 1.13, "asymmetry": 0.28, "isotope": "87Sr", "quadrupole_coupling_size_MHz": 8.33, "highest_NQR_line_MHz": 1.38}, "Ca": {"Vzz_1e21_V_per_m2": 0.35, "asymmetry": 0.51, "isotope": "43Ca", "quadrupole_coupling_size_MHz": 0.349, "highest_NQR_line_MHz": 0.073}, "S1": {"Vzz_1e21_V_per_m2": -2.81, "asymmetry": 0.01, "Vzz_axis": "along its bonds to Ba and Sr", "isotope": "33S", "quadrupole_coupling_size_MHz": 4.72, "highest_NQR_line_MHz": 2.36}, "S2": {"Vzz_1e21_V_per_m2": 2.8, "asymmetry": 0.04, "Vzz_axis": "along its bonds to Ca and Sr", "isotope": "33S", "quadrupole_coupling_size_MHz": 4.7, "highest_NQR_line_MHz": 2.35}}}, "ground_state": {"method": "r²SCAN+rVV10", "program": "dft", "energy_above_hull_meV_per_atom": 47, "magnetic_order": "none"}, "notes_on_the_results": {"notes": ["By Löwdin's projections, S1's p orbital along the axis of Vzz holds 1.64 electrons, and the two across it 1.63 each on average; S2's p orbital along the axis of Vzz holds 1.61 electrons, and the two across it 1.62 each on average. These counts move charge from anions to cations, so they compare only between sites with like neighbours, and to about 0.03 electron. In our tests an imbalance of under 0.2 electron followed the gradient poorly."]}, "run_times": {"this_property": ["r²SCAN+rVV10 single point with electric field gradients (8 atoms, 168 k-points): 15 s on 4 vCPUs (AMD EPYC).", "r²SCAN+rVV10 single point (8 atoms, 168 k-points): 17 s on 4 vCPUs (AMD EPYC).", "Together these used 2.1 vCPU-minutes."]}}